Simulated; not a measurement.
{"formula": "TaNi12Sn3", "space_group": "P4/mmm", "property": "optical response and colour of a metal", "method": {"name": "r²SCAN", "program": "dft", "known_error": "In our tests on 21 metals, its reflectance near 633 nm missed the measured one by 4 percentage points in the median, but by 19 to 28 in copper, TiN and AuAl₂, and in an earlier test by 38 in VN."}, "notes": ["The spectrum is that of independent particles, without local fields or spin–orbit coupling. The free electrons' damping isn't calculated, but taken as 0.1 eV. The transitions between bands are smeared by 0.1 eV, and their lifetimes, which would smooth peaks and dips, are left out.", "A reflectance is a flat surface's at normal incidence, and the colour is that of its mirror reflection in daylight. They and ε are means over polarisations. The film is free-standing and has that mean ε, and the sunlight is AM1.5G. The sphere is far smaller than the wavelength, and a value for a range is a mean over photon energy.", "The lowest plasmon is taken as the first energy at which ε₁ rises through zero with an ε₂ under 2, or under 5 if that zero is sharp. The strongest peak of energy loss can lie far higher. Over 8 eV ε₁ often grazes zero, so the plasmon can be many eV wide, and another zero could have counted. Its energy hasn't been tested against measurement."], "structure": {"cell": {"a": 3.678, "c": 14.667}, "sites": [["Ta", "1a", 0, 0, 0], ["Ni", "1c", 0.5, 0.5, 0], ["Ni", "1d", 0.5, 0.5, 0.5], ["Ni", "2h", 0.5, 0.5, 0.2464], ["Ni", "4i", 0, 0.5, 0.1195], ["Ni", "4i", 0, 0.5, 0.3737], ["Sn", "1b", 0, 0, 0.5], ["Sn", "2g", 0, 0, 0.2495]], "relaxed_in": "r²SCAN", "starting_structure": "a calculated one from the Alexandria database"}, "values": {"unscreened_plasma_energy_of_free_electrons_eV": 2.06, "least_unscreened_plasma_energy_over_polarisations_eV": 1.33, "polarisation_of_plasmon_and_onset": "across c", "lowest_plasmon_eV": 16.73, "interband_onset_eV": null, "reflectance_percent": {"450 nm": 52, "550 nm": 58, "633 nm": 65, "650 nm": 66}, "permittivity_at_633_nm": {"ε1": -10, "ε2": 23}, "interband_ε2": {"0.5 eV": 35, "0.75 eV": 64, "1 eV": 75, "1.25 eV": 60, "1.5 eV": 45, "2 eV": 22, "3 eV": 14, "5 eV": 9.0}, "plasmonic_quality_−ε1/ε2_at_633_nm": 0.45, "colour_CIELAB": {"L*": 81, "a*": 3, "b*": 7, "C*": 7}, "sunlight_absorbed_by_an_opaque_piece_percent": 37, "daylight_through_a_10_nm_film_percent": 23, "width_of_hyperbolic_range_eV": 0.0, "absorption_of_a_small_sphere_in_water_um2_per_um3": {"400 to 700 nm": 16, "700 to 1350 nm": 2.9}, "mean_interband_ε2_from_800_to_2500_nm": 59}, "ground_state": {"method": "r²SCAN", "program": "dft", "energy_above_hull_meV_per_atom": 0, "magnetic_order": "none"}, "notes_on_the_results": {"notes": ["The free electrons' plasma energy is 2.06 eV (2.3 across c and 1.3 along c). The plasmon is given for light polarised across c, where the crystal conducts best. That polarisation's ε₁ first rises through zero at 0.27 eV, but with an ε₂ of 46 that is too damped to count as a plasmon. The lowest zero that is sharp, or has little loss, is the plasmon at 16.73 eV.", "Up to 8 eV, the mean ε₂ of the transitions between bands has a local peak of 75 at 1.0 eV. For light polarised across c, the ε₂ of the transitions between bands is already over 1 at 0.3 eV, the lowest energy that is looked at, so no onset is given. A clear window, in which it stays under 1 just above the plasmon, is looked for only where the plasmon lies under 5 eV.", "At 633 nm, depending on the polarisation, it reflects 66% across c and 64% along c, a contrast of 2 points.", "The absorption of a small sphere of it in water has no strong, clear peak between 0.5 and 5 eV, but rises to 54 μm² per μm³ by 5 eV. The sphere's plasmon needs ε₁ near −3.5 and a small ε₂.", "From 4.70 eV to 4.89 eV, ε₁ is negative for one polarisation and positive for another, and that is the widest of several such stretches. But to count as hyperbolic it has to be larger in size than ε₂ in both, and no such range is 0.05 eV wide. Within that stretch it comes nearest at 4.81 eV, where ε is 0.56 + 9.0i across c and −0.59 + 9.8i along c."]}, "run_times": {"this_property": ["r²SCAN single point with independent-particle optics (16 atoms, 288 k-points, 268 bands, k·p interpolation between the k-points): 5.8 min on 4 vCPUs (Intel Xeon)."]}}